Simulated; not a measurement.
{"formula": "HfVO4", "space_group": "P2/c", "property": "band gap", "method": {"name": "HSE06, without phonons or spin–orbit coupling, but for the values that name the coupling", "program": "dft", "known_error": "In our tests on seven magnetic oxides of Ti or V, HSE06's gap was 0.9 to 2.2 eV wider than the measured one."}, "notes": ["Whether the gap is direct is judged in the zone of the magnetic cell, which is twice as large as the crystal's primitive cell and folds its bands.", "Excitations within a partly filled d shell can absorb light far below this gap.", "That is with the moments along c, and is only an estimate, since a magnet's band edges may be other states in the two methods.", "The remaining notes are on the crystal's structure and ground state.", "r²SCAN+U can choose the wrong magnetic order, or give one to a crystal that really has none.", "A U can give moments to a compound with one d electron that really has none, as it does the metal SrVO₃, and VO₂, whose ions really pair."], "values": {"band_gap_eV": 2.79, "gap_type": "indirect", "least_direct_gap_eV": 2.94, "band_gap_with_spin_orbit_eV": 2.79, "sizes_of_the_largest_moments_within_atomic_spheres_μB": {"V": 0.78}}, "structure": {"cell": {"a": 4.852, "b": 5.116, "c": 5.002, "beta": 96.78}, "sites": [["Hf", "2e", 0, 0.2389, 0.25], ["V", "2f", 0.5, 0.6985, 0.25], ["O", "4g", 0.2365, 0.0789, 0.5948], ["O", "4g", 0.2527, 0.4359, 0.9822]], "relaxed_in": "r²SCAN+U (U = 1 eV on V)", "starting_structure": "a calculated one from the Alexandria database"}, "ground_state": {"method": "r²SCAN+U", "program": "dft", "energy_above_hull_meV_per_atom": 10, "band_gap_eV": 1.18, "band_gap_with_spin_orbit_eV": 1.18, "magnetic_order": "antiferromagnetic"}, "notes_on_the_results": {"notes": ["Spin–orbit coupling doesn't change the gap in r²SCAN+U on this structure, and so is taken not to change HSE06's."]}, "run_times": {"this_property": ["HSE06 single point with band energies (24 atoms, 36 k-points, bands at 8 k-points, spin-polarised): 89 s on 16 vCPUs (AMD EPYC)."]}}